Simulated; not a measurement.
{"property": "hyperfine couplings of a paramagnetic defect, as ESR and ENDOR would see them", "host": "rutile SnO₂", "formula": "SnO2", "defect": "vanadium (V, which isn't a vacancy) on a site of Sn", "symbol": "V_Sn", "charge": 2, "spin_S": "1/2", "method": "HSE06 in the plane-wave PAW program VASP 6.6.1 (a patched build), in a supercell at a fixed spin. The starting structure and the spin came from an earlier search over sites, shapes and spins, in r²SCAN and HSE06 in our DFT code.", "no_result": "Its calculation didn't finish. So it has no couplings here, which says nothing of the real defect's.", "run_times": ["an HSE06 relaxation and hyperfine couplings in VASP, with no result as it passed its time limit: 60,004 s on 16 vCPUs (AMD EPYC)."]}